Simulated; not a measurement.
{"formula": "LiMn(PO4)(OH)", "space_group": "P-1", "property": "refractive index and optical absorption", "method": {"name": "r²SCAN+U by independent particles, moved to HSE06's gap, without excitons, local fields, phonons or spin–orbit coupling", "program": "dft", "known_error": "We have no test on magnets, and in our tests on 54 other crystals with direct gaps over 1.2 eV, it missed the refractive index measured below the gap by 3% on average."}, "notes": ["The onsets share the error of HSE06's gap. In our tests on 44 magnetic insulators of 3d metals, HSE06 missed the measured gap, mostly an edge of absorption, by 0.7 eV on average, and was usually too wide.", "The remaining notes are on the crystal's structure and ground state.", "In our tests on oxides, the gap in r²SCAN with a U missed measured ones by 0.5 eV on average, and was about as often too wide as too narrow.", "r²SCAN+U can choose the wrong magnetic order, or give one to a crystal that really has none."], "caution": "Some of these results are doubtful; see the notes after them.", "structure": {"cell": {"a": 5.116, "b": 5.469, "c": 7.145, "alpha": 106.31, "beta": 108.09, "gamma": 101.35}, "sites": [["Li", "2i", 0.2496, 0.6146, 0.1771], ["Mn", "1a", 0, 0, 0], ["Mn", "1b", 0, 0, 0.5], ["H", "2i", 0.3583, 0.0808, 0.3468], ["P", "2i", 0.3284, 0.6247, 0.7652], ["O", "2i", 0.1219, 0.6407, 0.8805], ["O", "2i", 0.1553, 0.9613, 0.2768], ["O", "2i", 0.2847, 0.7674, 0.6087], ["O", "2i", 0.3148, 0.3287, 0.6614], ["O", "2i", 0.3561, 0.2528, 0.0658]], "relaxed_in": "r²SCAN+U (U = 1.7 eV on Mn)", "starting_structure": "a calculated one from the Materials Project"}, "values": {"refractive_index_at_long_wavelengths": 1.81, "electronic_permittivity": 3.26, "refractive_index_at_589_nm": 1.86, "refractive_index_at_589_nm_by_polarisation": {"at 31° from b": 1.72, "at 6° from c": 1.87, "at 52° from a": 1.98}, "birefringence_at_long_wavelengths": 0.213, "birefringence_at_589_nm": 0.258, "abbe_number": null, "onset_of_direct_absorption_at_1_per_μm_eV": 3.15, "onset_above_band_gap_eV": 0.52, "onset_of_direct_absorption_at_10_per_μm_eV": 3.9, "direct_absorption_at_589_nm_per_μm": 0, "efficiency_of_an_ideal_solar_cell_0.5_μm_thick_by_direct_absorption_percent": 4.2}, "ground_state": {"method": "r²SCAN+U", "program": "dft", "energy_above_hull_meV_per_atom": 0, "magnetic_order": "antiferromagnetic"}, "notes_on_the_results": {"notes": ["Every transition is moved up by 1.52 eV, which makes the least direct gap 2.63 eV, as in HSE06. That is also its band gap.", "The transition across r²SCAN+U's least direct gap is forbidden or nearly so: its Kane energy 2|p|²/m is under 0.01 eV. No transition at that point up to 3.0 eV higher has a mean Kane energy of 1 eV.", "Direct absorption that is under 1 per μm, but can still matter in a thick piece, begins at the least direct gap of 2.63 eV.", "Some polarisation reaches 1 per μm at 2.99 eV, and at 3.72 eV all of them do, a spread of 0.72 eV. The first polarisation lies at 25° from c and the last at 39° from a, 63° apart.", "Up to 10 eV, the mean ε₂, smoothed by 0.1 eV, has peaks of 1.4 at 4.6 eV, 1.7 at 6.5 eV and 1.8 at 7.7 eV.", "The mean index rises by 0.0508 from 656 to 486 nm, for an Abbe number of 16.9, which doesn't count, since the crystal absorbs at or near those wavelengths.", "Sunlight (AM1.5G) offers 4.7 mA/cm² above the band gap of 2.63 eV, of which a film 500 nm thick on a mirror, with no reflection at its front, absorbs 2.0. With only the radiative loss of a perfect absorber with that gap, a film's efficiency would be 4.2%. That is as uncertain as the absorption near the edge.", "The shift exceeds the gap that it corrects, so the strength of the absorption near the edge is uncertain. Where that absorption is strong, the index is uncertain too, even at long wavelengths. In a magnet one shift for all transitions is crude, and those within an ion's own shell, which colour many such crystals, are missing."]}, "run_times": {"this_property": ["HSE06 single point with band energies (36 atoms, 3×3×3 k-mesh, bands at 7 k-points, spin-polarised): 51 s on 16 vCPUs (AMD EPYC).", "r²SCAN+U single point with independent-particle optics (36 atoms, 120 k-points, 30-point k-mesh for the optics, 214 bands, k·p interpolation between the k-points, spin-polarised): 1.7 min on 16 vCPUs (AMD EPYC).", "r²SCAN+U single point with independent-particle optics (36 atoms, 120 k-points, 1 k-point for the optics, 64 empty bands, spin-polarised): 1.7 min on 16 vCPUs (AMD EPYC).", "Together these used 68 vCPU-minutes."]}}